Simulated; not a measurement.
{"formula": "KHgCo2Cl8", "space_group": "P-1", "property": "effective masses", "method": {"name": "r²SCAN+U+rVV10 without spin–orbit coupling or phonons, as the bare bands' conductivity masses, averaged over each edge's carriers at 300 K", "program": "The DFT code and BoltzTraP2 26.3.1", "known_error": "Our tests don't cover masses that fail their checks, or that are from a gap under 0.1 eV."}, "notes": ["These masses can depend strongly on the U, and with the same U two codes differed by a quarter in one of our tests. Real carriers in such a crystal may hop as small polarons, which are left out.", "The remaining notes are on the crystal's structure and ground state.", "In our tests on five chlorides and bromides, the gap in r²SCAN with a U was up to 1.5 eV too narrow.", "r²SCAN+U+rVV10 can choose the wrong magnetic order, or give one to a crystal that really has none."], "caution": "Some of these results are doubtful; see the notes after them.", "values": {"electron_mass_mₑ": null, "hole_mass_mₑ": null}, "structure": {"cell": {"a": 6.222, "b": 6.32, "c": 9.405, "alpha": 71.59, "beta": 73.33, "gamma": 60.81}, "sites": [["K", "1a", 0, 0, 0], ["Hg", "1h", 0.5, 0.5, 0.5], ["Co", "2i", 0.2492, 0.2398, 0.2503], ["Cl", "2i", 0.1085, 0.7941, 0.6797], ["Cl", "2i", 0.2015, 0.5729, 0.3181], ["Cl", "2i", 0.3482, 0.2999, 0.0013], ["Cl", "2i", 0.4302, 0.1139, 0.665]], "relaxed_in": "r²SCAN+U+rVV10 (U = 2.3 eV on Co)", "starting_structure": "a calculated one from the Alexandria database"}, "ground_state": {"method": "r²SCAN+U+rVV10", "program": "dft", "energy_above_hull_meV_per_atom": 104, "magnetic_order": "antiferromagnetic", "kind_of_order_is_decided_in_this_method": false}, "notes_on_the_results": {"notes": ["Carrier masses, by BoltzTraP2 on the DFT code's bands in r²SCAN+U+rVV10 without spin–orbit coupling, whose gap is 0.08 eV. They are averaged over the carriers in all of a band edge's valleys at 300 K, with one relaxation time. The figures in these notes are only a guide, and aren't given as values.", "Electrons: 4.35 mₑ at 15° from c, 8.45 at 6° from a and 19.5 at 8° from the normal to the ac plane, with a harmonic mean of 7.51. Their density-of-states mass, with all bands and valleys, is 5.77 mₑ. At the edge's own wavevector, the next band of its spin lies 2.67 eV higher. Among the states within 0.1 eV of the edge, that vertical distance falls to about 2.44 eV.", "Holes: 4.80 mₑ at 21° from a, 11.6 at 13° from the normal to the ac plane and 12.4 at 13° from c, with a harmonic mean of 8.00. Their density-of-states mass, with all bands and valleys, is 7.57 mₑ. At the edge's own wavevector, the next band of its spin lies 0.15 eV lower. Among the states within 0.1 eV of the edge, that vertical distance falls to about 0.06 eV.", "The magnetic cell is twice as large as the crystal's primitive cell. That folds the bands, so the next band can be the same one, brought from another wavevector.", "With a gap under 0.1 eV the masses are unsure, since a slight error in the levels could close it, or change a light mass greatly.", "The remaining notes are on the crystal's structure and ground state.", "The crystal's relaxation began in space group R-3 with 12 atoms in the primitive cell, and didn't keep that symmetry.", "The magnetic order is undecided, since the lowest states are too close to rank with confidence."]}, "run_times": {"this_property": ["r²SCAN+U+rVV10 single point with band energies, 5 runs (24 atoms, 192 k-points, spin-polarised): from 73 s (bands at 1 k-point) to 5.5 min (bands at 320 k-points) on 16 vCPUs, summing to 12 min.", "BoltzTraP2, band interpolation and Boltzmann transport (24 atoms, 14 bands, 313 irreducible k-points): 5 s on 4 vCPUs (AMD EPYC).", "Together these used 3.3 vCPU-hours."]}}